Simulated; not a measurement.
{"material": "amorphous SiO₂/largely crystalline HfO₂ with an oxide layer of 75% Ga and 25% Sm", "family": "dipole layers between amorphous silica and largely crystalline hafnia", "design": {"dopant": "Ga", "codopant": "Sm", "share": 25}, "added_cations_1e14_per_cm2": {"Ga": 5.44, "Sm": 1.81}, "method": "Learned potentials made this structure. NEP89 quenched the two films, and PET-MAD relaxed them, and then, with every mass set to 25 u, melted the middle of the stack at 5000 K, held it at 3200 K for 4.5 ps, cooled it to 1400 K in 9 ps and then to 100 K, and relaxed it. r²SCAN in our DFT code at 500 eV (PAW, Γ point, dipole correction) then relaxed it for up to 12 steps, towards 0.12 eV/Å. Atoms tagged 0 stayed where the potentials put them, and those tagged 2 moved as one body. The undoped stacks' and crystalline oxides' values were calculated beforehand in our DFT code, with the same PAW files. A threshold shift is the vacuum step of a blank, which is the same stack with a layer of HfO₂, less this stack's. The learned potential is poor for open 4f shells, so it melted Y in place of Sm, and only the DFT relaxation tells the two apart. There Sm is trivalent, with its 4f electrons held in the core, so their levels are left out of the gap.", "check_against_measurements": "This method missed its check: for six elements, differences between mean shifts were 0.32 V off, where 0.25 was allowed and predicting no change gives 0.44. That supports a large change's direction, and not its size. The other quantities are unchecked. No measured shift was compared for Ga. No measured shift was compared for Sm.", "limits": "There is no silicon channel, gate metal or fixed charge, and the layer was put at the interface by hand. The potentials have no explicit long-range electrostatics. PET-MAD's energies favour large dipoles more than r²SCAN's do, so it probably exaggerates differences between layers. The slab's free faces can set its gap. The melt's height is fixed by an assumed volume for each oxide, which the added thickness mostly repeats.", "note": "This is one small glass. Its step scatters from glass to glass by 0.6 to 1.2 V, depending on the layer, so only the mean of many is a prediction. A state's shares are as our DFT code divides it among the atoms, and another division would give other shares.", "caution": "Some of these results are doubtful; see the notes after them.", "zero_of_the_shifts": "The blank only adds HfO₂ to HfO₂, which should shift nothing, yet its vacuum step lies 0.26 ± 0.05 V from that of the stack with no layer, for an unknown cause. So the zero of these shifts is unsure by about that much, and those from the blank were mostly more negative than the measured ones. This layer's mean shift is negative from the blank and positive from the stack with no layer, so the calculation doesn't show which way it moves a threshold.", "threshold_shift_of_all_cells_V": {"mean": -0.118, "standard_error": 0.086, "cells": 127, "mean_from_the_stack_with_no_layer": 0.145}, "r2SCAN": {"vacuum_step_hafnia_less_silica_eV": -1.029, "slab_gap_eV": 3.702, "highest_filled_state_shares": {"O": 0.96, "Si": 0.0, "Hf": 0.04, "Ga": 0.0, "Sm": 0.0}, "lowest_empty_state_shares": {"O": 0.57, "Si": 0.02, "Hf": 0.14, "Ga": 0.24, "Sm": 0.02}, "threshold_shift_V": -0.615, "largest_force_left_eV_per_angstrom": 0.088, "dopants": {"Ga": {"effective_coordination_number": 3.71, "oxygen_bond_angstrom": 1.854, "share_of_its_oxygens_on_Si": 0.11, "share_of_its_oxygens_on_Hf": 0.72}, "Sm": {"effective_coordination_number": 5.33, "oxygen_bond_angstrom": 2.357, "share_of_its_oxygens_on_Si": 0.11, "share_of_its_oxygens_on_Hf": 0.89}}, "Si_O_Si_bridges": 44, "oxygens_on_one_Si": 8, "O_O_bonds": 0}, "structure_from_the_learned_potentials": {"cell_angstrom": [10.5, 10.5, 29.0], "elements": "O O O O O O Si Si Si O O O Si O Si Si Si Si O O O O O Si O O O Si O O Si O O O Si O O O Si O O Si O O O O O Si Si O Si O O O O O Si O O Si O Si O Si Si Si O O Si O O O O Hf Hf O Hf Hf O O Hf O O O Hf O O O O O O O Hf O Hf O O O O O Hf Hf O O O Hf Hf Hf O Hf O Hf O O O Hf O Hf O O O O O Hf O O O O O Hf O O Hf O Hf O O O Hf O O Hf Hf O O O Ga Ga Ga O O O O O O Ga Ga O O Sm O O Ga Sm", "tags": "11001100000011010001100001110101101101101100000100001011100001010101011112222112122221212122212121222122211211112112121221211112221211111111221211111111111111111111", "positions_angstrom": [[1.014, 5.64, 11.86], [3.329, 5.28, 10.617], [2.245, 6.961, 6.065], [9.739, 0.756, 5.278], [9.804, 1.475, 9.661], [7.848, 10.225, 9.468], [4.377, 3.445, 6.846], [8.325, 4.834, 6.626], [2.793, 5.748, 6.993], [3.972, 4.904, 6.214], [1.731, 2.239, 8.916], [9.006, 8.667, 5.606], [4.747, 0.701, 11.617], [5.042, 0.702, 13.224], [6.05, 4.673, 8.854], [8.686, 0.677, 10.501], [5.438, 9.182, 6.682], [8.047, 7.608, 6.403], [8.058, 1.578, 7.049], [1.014, 1.894, 11.588], [3.59, 7.875, 10.645], [2.16, 9.079, 7.815], [0.265, 2.458, 6.855], [9.608, 6.411, 8.637], [4.755, 3.789, 8.406], [6.859, 3.876, 10.008], [3.735, 8.771, 13.243], [10.468, 9.098, 11.528], [3.973, 8.956, 6.007], [6.587, 3.534, 12.691], [6.451, 1.424, 6.926], [7.657, 1.679, 11.262], [0.444, 8.802, 17.748], [10.213, 9.863, 7.485], [10.117, 5.085, 11.228], [0.091, 3.888, 10.232], [1.187, 9.284, 5.408], [5.54, 6.098, 9.516], [1.664, 2.474, 12.962], [9.506, 5.06, 7.739], [9.413, 6.133, 10.199], [2.555, 5.153, 12.016], [5.422, 9.258, 8.325], [1.712, 4.614, 7.465], [3.032, 2.526, 6.732], [6.487, 8.022, 6.276], [5.645, 2.652, 6.214], [3.97, 6.508, 9.784], [9.346, 2.083, 6.189], [3.34, 6.514, 8.305], [2.411, 8.58, 6.279], [6.914, 4.845, 7.473], [5.054, 2.182, 11.052], [8.411, 7.38, 8.012], [0.386, 9.303, 9.97], [9.642, 7.886, 12.233], [0.583, 2.365, 10.095], [0.404, 7.352, 8.408], [8.251, 6.157, 5.689], [1.647, 2.975, 7.487], [6.047, 0.08, 6.123], [3.039, 8.951, 11.755], [5.942, 1.275, 8.459], [6.531, 2.881, 11.243], [10.173, 9.781, 5.864], [6.225, 10.342, 9.249], [8.738, 3.546, 5.705], [5.714, 10.198, 10.773], [0.667, 8.96, 8.429], [2.304, 1.242, 13.742], [1.452, 8.884, 12.177], [2.696, 3.623, 12.516], [6.173, 7.03, 19.212], [2.098, 4.457, 22.19], [9.095, 4.451, 22.196], [0.346, 0.316, 21.898], [0.351, 7.04, 23.291], [7.403, 5.491, 19.652], [7.332, 6.439, 14.023], [7.349, 5.566, 21.911], [7.282, 8.676, 19.466], [7.349, 0.317, 21.905], [5.6, 5.897, 23.722], [0.33, 3.037, 21.707], [3.847, 1.788, 23.291], [8.486, 2.36, 14.487], [2.096, 0.648, 23.708], [3.205, 6.073, 13.142], [5.595, 3.085, 23.675], [3.558, 1.322, 16.274], [2.106, 8.34, 23.654], [3.865, 8.29, 21.702], [0.342, 1.789, 23.29], [3.128, 6.698, 18.551], [3.856, 7.042, 23.29], [0.649, 3.148, 14.076], [9.102, 8.338, 23.668], [5.29, 9.882, 15.554], [2.102, 5.901, 23.714], [2.09, 3.087, 23.657], [5.601, 9.702, 22.186], [0.515, 3.881, 19.267], [9.098, 0.642, 23.716], [3.85, 0.317, 21.896], [5.606, 8.339, 23.666], [6.236, 3.466, 17.063], [3.525, 0.027, 14.679], [5.601, 4.452, 22.198], [5.546, 9.532, 20.05], [5.244, 0.245, 17.527], [1.992, 9.051, 20.058], [2.93, 7.346, 14.574], [5.592, 0.642, 23.714], [8.88, 7.51, 16.287], [2.15, 4.533, 20.119], [7.345, 1.788, 23.298], [5.095, 1.916, 18.719], [9.097, 9.702, 22.189], [6.381, 4.235, 15.365], [9.104, 5.895, 23.72], [3.855, 3.038, 21.709], [6.547, 1.593, 16.463], [3.853, 5.564, 21.906], [0.066, 8.305, 19.589], [8.819, 7.083, 19.357], [4.478, 4.243, 17.708], [7.654, 4.819, 17.756], [9.088, 3.086, 23.674], [7.343, 3.035, 21.713], [2.099, 9.706, 22.182], [9.154, 4.376, 20.07], [0.347, 5.563, 21.905], [3.771, 8.296, 19.481], [9.137, 9.583, 20.012], [0.137, 8.701, 15.886], [10.031, 10.481, 15.311], [6.846, 9.382, 17.638], [2.381, 4.402, 16.156], [3.958, 3.316, 19.543], [5.681, 4.412, 20.072], [0.345, 8.288, 21.705], [7.353, 7.042, 23.297], [7.888, 4.366, 13.968], [7.355, 8.287, 21.708], [9.441, 4.84, 15.428], [9.126, 4.727, 12.415], [8.21, 7.78, 13.254], [3.486, 5.681, 17.118], [9.167, 5.802, 17.0], [2.129, 9.146, 15.278], [7.536, 9.166, 14.19], [4.328, 6.836, 15.88], [9.431, 10.355, 11.716], [3.306, 0.002, 11.32], [1.1, 6.701, 15.195], [10.079, 1.835, 15.219], [2.261, 2.532, 16.79], [3.854, 9.459, 17.939], [0.413, 2.536, 16.686], [6.953, 0.774, 14.42], [0.169, 5.271, 17.949], [2.2, 2.627, 18.632], [0.764, 4.747, 15.308], [6.572, 7.974, 15.815]]}, "structure_after_r2SCAN": {"cell_angstrom": [10.5, 10.5, 29.0], "elements": "O O O O O O Si Si Si O O O Si O Si Si Si Si O O O O O Si O O O Si O O Si O O O Si O O O Si O O Si O O O O O Si Si O Si O O O O O Si O O Si O Si O Si Si Si O O Si O O O O Hf Hf O Hf Hf O O Hf O O O Hf O O O O O O O Hf O Hf O O O O O Hf Hf O O O Hf Hf Hf O Hf O Hf O O O Hf O Hf O O O O O Hf O O O O O Hf O O Hf O Hf O O O Hf O O Hf Hf O O O Ga Ga Ga O O O O O O Ga Ga O O Sm O O Ga Sm", "tags": "11001100000011010001100001110101101101101100000100001011100001010101011112222112122221212122212121222122211211112112121221211112221211111111221211111111111111111111", "positions_angstrom": [[1.084, 5.581, 11.821], [3.398, 5.271, 10.581], [2.245, 6.961, 6.065], [9.739, 0.756, 5.278], [9.822, 1.444, 9.637], [7.86, 10.203, 9.437], [4.377, 3.445, 6.846], [8.325, 4.834, 6.626], [2.793, 5.748, 6.993], [3.972, 4.904, 6.214], [1.731, 2.239, 8.916], [9.006, 8.667, 5.606], [4.77, 0.714, 11.586], [5.073, 0.694, 13.18], [6.05, 4.673, 8.854], [8.704, 0.648, 10.472], [5.438, 9.182, 6.682], [8.047, 7.608, 6.403], [8.058, 1.578, 7.049], [1.022, 1.856, 11.582], [3.614, 7.886, 10.605], [2.16, 9.079, 7.815], [0.265, 2.458, 6.855], [9.608, 6.411, 8.637], [4.755, 3.789, 8.406], [6.861, 3.896, 10.024], [3.819, 8.758, 13.167], [10.518, 9.102, 11.51], [3.973, 8.956, 6.007], [6.678, 3.448, 12.73], [6.451, 1.424, 6.926], [7.687, 1.659, 11.233], [0.643, 8.847, 17.65], [10.213, 9.863, 7.485], [10.168, 5.064, 11.205], [0.09, 3.856, 10.208], [1.187, 9.284, 5.408], [5.571, 6.121, 9.484], [1.753, 2.434, 12.92], [9.506, 5.06, 7.739], [9.445, 6.115, 10.192], [2.629, 5.097, 11.973], [5.422, 9.258, 8.325], [1.712, 4.614, 7.465], [3.032, 2.526, 6.732], [6.487, 8.022, 6.276], [5.645, 2.652, 6.214], [4.004, 6.518, 9.764], [9.346, 2.083, 6.189], [3.34, 6.514, 8.305], [2.411, 8.58, 6.279], [6.914, 4.845, 7.473], [5.093, 2.194, 11.034], [8.411, 7.38, 8.012], [0.427, 9.336, 9.959], [9.729, 7.848, 12.158], [0.591, 2.337, 10.094], [0.404, 7.352, 8.408], [8.251, 6.157, 5.689], [1.647, 2.975, 7.487], [6.047, 0.08, 6.123], [3.086, 8.971, 11.714], [5.942, 1.275, 8.459], [6.572, 2.875, 11.25], [10.173, 9.781, 5.864], [6.237, 10.339, 9.237], [8.738, 3.546, 5.705], [5.744, 10.202, 10.764], [0.667, 8.96, 8.429], [2.381, 1.199, 13.708], [1.505, 8.906, 12.153], [2.787, 3.55, 12.403], [6.465, 7.084, 18.979], [2.357, 4.498, 22.087], [9.354, 4.492, 22.094], [0.606, 0.357, 21.796], [0.611, 7.082, 23.189], [7.655, 5.539, 19.563], [7.45, 6.386, 13.988], [7.608, 5.607, 21.809], [7.553, 8.73, 19.36], [7.608, 0.358, 21.803], [5.86, 5.938, 23.62], [0.59, 3.078, 21.605], [4.107, 1.829, 23.188], [8.668, 2.395, 14.472], [2.356, 0.689, 23.606], [3.271, 6.002, 13.114], [5.854, 3.126, 23.573], [3.724, 1.346, 16.221], [2.366, 8.382, 23.552], [4.124, 8.331, 21.6], [0.602, 1.83, 23.188], [3.309, 6.748, 18.476], [4.115, 7.084, 23.188], [0.793, 3.162, 14.041], [9.361, 8.379, 23.566], [5.447, 9.904, 15.501], [2.361, 5.942, 23.612], [2.349, 3.128, 23.555], [5.861, 9.743, 22.084], [0.748, 3.89, 19.191], [9.357, 0.684, 23.613], [4.11, 0.358, 21.794], [5.865, 8.38, 23.563], [6.417, 3.478, 17.058], [3.65, 0.034, 14.677], [5.86, 4.493, 22.096], [5.808, 9.568, 19.94], [5.498, 0.281, 17.476], [2.248, 9.114, 19.955], [3.042, 7.337, 14.501], [5.852, 0.683, 23.611], [9.069, 7.497, 16.256], [2.387, 4.578, 20.014], [7.605, 1.83, 23.196], [5.32, 1.972, 18.64], [9.356, 9.743, 22.086], [6.51, 4.291, 15.381], [9.364, 5.936, 23.617], [4.115, 3.079, 21.607], [6.709, 1.633, 16.377], [4.112, 5.606, 21.804], [0.325, 8.339, 19.493], [9.088, 7.117, 19.289], [4.651, 4.292, 17.65], [7.891, 4.798, 17.701], [9.348, 3.127, 23.571], [7.603, 3.076, 21.61], [2.359, 9.747, 22.08], [9.401, 4.42, 19.98], [0.607, 5.604, 21.803], [4.005, 8.334, 19.379], [9.404, 9.628, 19.912], [0.271, 8.71, 15.808], [10.13, 10.478, 15.214], [7.131, 9.492, 17.559], [2.533, 4.396, 16.097], [4.173, 3.365, 19.465], [5.926, 4.473, 19.967], [0.605, 8.329, 21.603], [7.613, 7.083, 23.195], [8.0, 4.343, 13.978], [7.614, 8.328, 21.605], [9.596, 4.838, 15.377], [9.181, 4.722, 12.39], [8.317, 7.702, 13.198], [3.616, 5.688, 17.053], [9.38, 5.802, 16.95], [2.257, 9.134, 15.22], [7.639, 9.084, 14.109], [4.432, 6.83, 15.8], [9.433, 10.326, 11.697], [3.333, 0.021, 11.26], [1.222, 6.697, 15.119], [10.244, 1.828, 15.195], [2.431, 2.54, 16.744], [4.109, 9.459, 17.824], [0.586, 2.498, 16.666], [7.127, 0.761, 14.282], [0.407, 5.27, 17.856], [2.416, 2.624, 18.586], [0.919, 4.753, 15.243], [6.674, 7.902, 15.829]]}, "notes_on_the_results": {"known_limit": "Where our DFT code holds a lanthanide's 4f shell in the core, it uses pslibrary's PAW files with an added f projector. That projector was set by agreement with VASP, so a repeat in VASP isn't wholly independent. "}, "run_times": ["melt and quench of 2 cells with the learned potential PET-MAD, 64 runs (164 atoms): 2,119 to 5,181 s each on 4 vCPUs (AMD EPYC, Intel Xeon).", "r²SCAN relaxation in our DFT code, 128 runs (164 atoms): 123 to 855 s each on 16 vCPUs (AMD EPYC, Intel Xeon).", "HSE06 single point in our DFT code, 4 runs (164 atoms): 440 to 937 s each on 16 vCPUs (AMD EPYC, Intel Xeon)."]}